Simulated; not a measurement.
{"material": "amorphous Ge₀.₈Al₀.₂O₁.₉ on GaN", "family": "amorphous insulators on GaN and silicon carbide", "design": {"channel": "GaN", "host": "Ge", "guest": "Al", "share": 0.2, "nitrogen": 0}, "what": "one periodic stack of amorphous Ge₀.₈Al₀.₂O₁.₉ and GaN(0001), with two interfaces", "formula": "Al8Ga120Ge32H18N120O85", "method": "Quenched from the melt with the learned potential PET-MAD, and partly relaxed in r²SCAN with the channel's inner planes held. The barriers use this stack's line-up, HSE06 edges for the channel, and dielectric-dependent PBE0 edges for the vibrating glass. The channel is two mirrored halves, whose backs are capped with hydrogen and face each other across a gap.", "check_against_measurements": {"summary": "Barriers for holes were compared with 18 photoemission values from three groups, mostly of simple oxides on GaN. A change of insulator within one group's values was 0.63 eV off, against 1.03 eV for predicting no change, but among the metal oxides alone it was hardly better than predicting no change. Barriers for electrons failed the same check (1.6 eV off, no better than no change), and oxynitrides, the interface's own dipole and the other properties are unchecked.", "properties": {"barrier for holes": {"bar": "missed, with an error in a change of 0.63 eV, where 0.5 was allowed and predicting no change gives 1.03", "least_change_taken_as_resolved": "0.65 eV"}}, "failed": {"barrier for electrons": "an error in a change of 1.63 eV, against a bar of 0.50 and 1.60 for predicting no change"}}, "known_limit": "Against 12 measured cases on GaN and SiC, ten of this method's conduction edges were within about 0.8 eV, as often high as low. MgO's was about 3 eV too low, and that of an oxide of Al and Ti 1.5 eV too high. So a change in the barrier for electrons between insulators was no better than predicting none.", "caveats": ["By our own rule, a cell is partly crystallised if its cations' strongest Bragg peak is over half a perfect crystal's. Glassy ones have 0.15 to 0.4 of it, and some lie between.", "The hybrid's gaps of these glasses can miss those of real films by about 2 eV either way. Silica's is 9.9 eV against a measured 8.9 (Afanas'ev and Stesmans, 2000), and MgO's barriers on GaN are 2.3 eV for holes and 0.1 for electrons, against a measured 1.2 and 2.8 (Supardan and colleagues, 2019)."], "quench_ps": 13.8, "partly_crystallised": false, "strongest_bragg_peak_of_the_cations": 0.236, "barriers_ev": {"electrons": 2.101, "holes": 1.301}, "r2scan_gap_at_one_k_point_ev": 1.674, "largest_force_left_ev_angstrom": 0.044, "structure_from_learned_potential": {"lattice_angstrom": [[9.567, 5.524, 0.0], [-9.567, 5.524, 0.0], [0.0, 0.0, 48.497]], "sites_fractional": [["Ga", 0.9978, 0.5076, 0.5769], ["Ga", 0.1699, 0.8342, 0.5782], ["Ga", 0.9886, 0.996, 0.5823], ["Ga", 0.1594, 0.3257, 0.5757], ["Ga", 0.3349, 0.6697, 0.5769], ["Ga", 0.3338, 0.1659, 0.5775], ["Ga", 0.4935, 0.4958, 0.5782], ["Ga", 0.6624, 0.8294, 0.579], ["Ga", 0.5067, 0.0088, 0.5756], ["Ga", 0.6703, 0.3446, 0.5805], ["Ga", 0.8334, 0.6768, 0.5791], ["Ga", 0.8319, 0.1773, 0.581], ["N", 0.1706, 0.6699, 0.564], ["N", 0.3347, 0.0017, 0.5644], ["N", 0.1656, 0.1631, 0.5654], ["N", 0.3266, 0.4973, 0.5656], ["N", 0.5007, 0.8354, 0.565], ["N", 0.498, 0.3321, 0.5652], ["N", 0.6597, 0.6632, 0.5652], ["N", 0.8262, 0.0039, 0.5674], ["N", 0.6708, 0.179, 0.5648], ["N", 0.8332, 0.5091, 0.5648], ["N", 0.0061, 0.8399, 0.5658], ["N", 0.0002, 0.338, 0.5657], ["Ga", 0.1673, 0.6675, 0.5245], ["Ga", 0.333, 0.9999, 0.5246], ["Ga", 0.1664, 0.1649, 0.525], ["Ga", 0.3329, 0.4997, 0.5248], ["Ga", 0.5006, 0.8335, 0.5247], ["Ga", 0.5004, 0.3328, 0.5252], ["Ga", 0.6662, 0.6661, 0.5251], ["Ga", 0.8327, 0.001, 0.5263], ["Ga", 0.6683, 0.1695, 0.5251], ["Ga", 0.8325, 0.5011, 0.5251], ["Ga", 0.0011, 0.8345, 0.5256], ["Ga", 0.9992, 0.3336, 0.5249], ["N", 0.0, 0.5, 0.5118], ["N", 0.1667, 0.8333, 0.5118], ["N", 0.0, 0.0, 0.5118], ["N", 0.1667, 0.3333, 0.5118], ["N", 0.3333, 0.6667, 0.5118], ["N", 0.3333, 0.1667, 0.5118], ["N", 0.5, 0.5, 0.5118], ["N", 0.6667, 0.8333, 0.5118], ["N", 0.5, 0.0, 0.5118], ["N", 0.6667, 0.3333, 0.5118], ["N", 0.8333, 0.6667, 0.5118], ["N", 0.8333, 0.1667, 0.5118], ["Ga", 0.0, 0.5, 0.4714], ["Ga", 0.1667, 0.8333, 0.4714], ["Ga", 0.0, 0.0, 0.4714], ["Ga", 0.1667, 0.3333, 0.4714], ["Ga", 0.3333, 0.6667, 0.4714], ["Ga", 0.3333, 0.1667, 0.4714], ["Ga", 0.5, 0.5, 0.4714], ["Ga", 0.6667, 0.8333, 0.4714], ["Ga", 0.5, 0.0, 0.4714], ["Ga", 0.6667, 0.3333, 0.4714], ["Ga", 0.8333, 0.6667, 0.4714], ["Ga", 0.8333, 0.1667, 0.4714], ["N", 0.1667, 0.6667, 0.4582], ["N", 0.3333, 1.0, 0.4582], ["N", 0.1667, 0.1667, 0.4582], ["N", 0.3333, 0.5, 0.4582], ["N", 0.5, 0.8333, 0.4582], ["N", 0.5, 0.3333, 0.4582], ["N", 0.6667, 0.6667, 0.4582], ["N", 0.8333, 1.0, 0.4582], ["N", 0.6667, 0.1667, 0.4582], ["N", 0.8333, 0.5, 0.4582], ["N", 0.0, 0.8333, 0.4582], ["N", 1.0, 0.3333, 0.4582], ["Ga", 0.1667, 0.6667, 0.4179], ["Ga", 0.3333, 1.0, 0.4179], ["Ga", 0.1667, 0.1667, 0.4179], ["Ga", 0.3333, 0.5, 0.4179], ["Ga", 0.5, 0.8333, 0.4179], ["Ga", 0.5, 0.3333, 0.4179], ["Ga", 0.6667, 0.6667, 0.4179], ["Ga", 0.8333, 1.0, 0.4179], ["Ga", 0.6667, 0.1667, 0.4179], ["Ga", 0.8333, 0.5, 0.4179], ["Ga", 0.0, 0.8333, 0.4179], ["Ga", 1.0, 0.3333, 0.4179], ["N", 0.0, 0.5, 0.4047], ["N", 0.1667, 0.8333, 0.4047], ["N", 0.0, 0.0, 0.4047], ["N", 0.1667, 0.3333, 0.4047], ["N", 0.3333, 0.6667, 0.4047], ["N", 0.3333, 0.1667, 0.4047], ["N", 0.5, 0.5, 0.4047], ["N", 0.6667, 0.8333, 0.4047], ["N", 0.5, 0.0, 0.4047], ["N", 0.6667, 0.3333, 0.4047], ["N", 0.8333, 0.6667, 0.4047], ["N", 0.8333, 0.1667, 0.4047], ["Ga", 0.0, 0.5, 0.3643], ["Ga", 0.1667, 0.8333, 0.3643], ["Ga", 0.0, 0.0, 0.3643], ["Ga", 0.1667, 0.3333, 0.3643], ["Ga", 0.3333, 0.6667, 0.3643], ["Ga", 0.3333, 0.1667, 0.3643], ["Ga", 0.5, 0.5, 0.3643], ["Ga", 0.6667, 0.8333, 0.3643], ["Ga", 0.5, 0.0, 0.3643], ["Ga", 0.6667, 0.3333, 0.3643], ["Ga", 0.8333, 0.6667, 0.3643], ["Ga", 0.8333, 0.1667, 0.3643], ["N", 0.1667, 0.6667, 0.3511], ["N", 0.3333, 1.0, 0.3511], ["N", 0.1667, 0.1667, 0.3511], ["N", 0.3333, 0.5, 0.3511], ["N", 0.5, 0.8333, 0.3511], ["N", 0.5, 0.3333, 0.3511], ["N", 0.6667, 0.6667, 0.3511], ["N", 0.8333, 1.0, 0.3511], ["N", 0.6667, 0.1667, 0.3511], ["N", 0.8333, 0.5, 0.3511], ["N", 0.0, 0.8333, 0.3511], ["N", 1.0, 0.3333, 0.3511], ["H", 0.3333, 1.0, 0.3301], ["H", 0.1667, 0.1667, 0.3301], ["H", 0.3333, 0.5, 0.3301], ["H", 0.5, 0.8333, 0.3301], ["H", 0.6667, 0.6667, 0.3301], ["H", 0.6667, 0.1667, 0.3301], ["H", 0.8333, 0.5, 0.3301], ["H", 0.0, 0.8333, 0.3301], ["H", 1.0, 0.3333, 0.3301], ["Ga", 0.9977, 0.5145, 0.9994], ["Ga", 0.1755, 0.834, 0.9975], ["Ga", 0.0062, 0.0044, 1.0], ["Ga", 0.1696, 0.3373, 0.0015], ["Ga", 0.3405, 0.6662, 0.0018], ["Ga", 0.3364, 0.1727, 0.9992], ["Ga", 0.5066, 0.501, 0.0034], ["Ga", 0.6756, 0.8366, 0.0018], ["Ga", 0.5053, 0.001, 0.9998], ["Ga", 0.6646, 0.3328, 0.001], ["Ga", 0.8509, 0.6625, 0.9989], ["Ga", 0.8385, 0.1703, 0.0017], ["N", 0.1729, 0.668, 0.0127], ["N", 0.339, 0.0042, 0.0117], ["N", 0.1704, 0.17, 0.0139], ["N", 0.3383, 0.5014, 0.0142], ["N", 0.5057, 0.8355, 0.014], ["N", 0.5007, 0.3333, 0.015], ["N", 0.6809, 0.67, 0.0124], ["N", 0.8391, 0.0032, 0.0143], ["N", 0.6687, 0.1662, 0.0127], ["N", 0.8293, 0.4942, 0.0152], ["N", 0.0095, 0.8372, 0.0115], ["N", 0.0007, 0.3438, 0.0126], ["Ga", 0.1669, 0.6668, 0.0533], ["Ga", 0.3338, 0.0007, 0.0527], ["Ga", 0.1675, 0.1668, 0.0536], ["Ga", 0.3335, 0.4999, 0.0543], ["Ga", 0.5007, 0.8341, 0.054], ["Ga", 0.4997, 0.3323, 0.0543], ["Ga", 0.6698, 0.6674, 0.0534], ["Ga", 0.8346, 0.0005, 0.054], ["Ga", 0.6666, 0.1665, 0.0535], ["Ga", 0.8327, 0.4992, 0.0544], ["Ga", 0.0016, 0.8341, 0.0527], ["Ga", 0.9999, 0.3355, 0.0533], ["N", 0.0, 0.5, 0.0668], ["N", 0.1667, 0.8333, 0.0668], ["N", 0.0, 0.0, 0.0668], ["N", 0.1667, 0.3333, 0.0668], ["N", 0.3333, 0.6667, 0.0668], ["N", 0.3333, 0.1667, 0.0668], ["N", 0.5, 0.5, 0.0668], ["N", 0.6667, 0.8333, 0.0668], ["N", 0.5, 0.0, 0.0668], ["N", 0.6667, 0.3333, 0.0668], ["N", 0.8333, 0.6667, 0.0668], ["N", 0.8333, 0.1667, 0.0668], ["Ga", 0.0, 0.5, 0.1071], ["Ga", 0.1667, 0.8333, 0.1071], ["Ga", 0.0, 0.0, 0.1071], ["Ga", 0.1667, 0.3333, 0.1071], ["Ga", 0.3333, 0.6667, 0.1071], ["Ga", 0.3333, 0.1667, 0.1071], ["Ga", 0.5, 0.5, 0.1071], ["Ga", 0.6667, 0.8333, 0.1071], ["Ga", 0.5, 0.0, 0.1071], ["Ga", 0.6667, 0.3333, 0.1071], ["Ga", 0.8333, 0.6667, 0.1071], ["Ga", 0.8333, 0.1667, 0.1071], ["N", 0.1667, 0.6667, 0.1203], ["N", 0.3333, 1.0, 0.1203], ["N", 0.1667, 0.1667, 0.1203], ["N", 0.3333, 0.5, 0.1203], ["N", 0.5, 0.8333, 0.1203], ["N", 0.5, 0.3333, 0.1203], ["N", 0.6667, 0.6667, 0.1203], ["N", 0.8333, 1.0, 0.1203], ["N", 0.6667, 0.1667, 0.1203], ["N", 0.8333, 0.5, 0.1203], ["N", 0.0, 0.8333, 0.1203], ["N", 1.0, 0.3333, 0.1203], ["Ga", 0.1667, 0.6667, 0.1607], ["Ga", 0.3333, 1.0, 0.1607], ["Ga", 0.1667, 0.1667, 0.1607], ["Ga", 0.3333, 0.5, 0.1607], ["Ga", 0.5, 0.8333, 0.1607], ["Ga", 0.5, 0.3333, 0.1607], ["Ga", 0.6667, 0.6667, 0.1607], ["Ga", 0.8333, 1.0, 0.1607], ["Ga", 0.6667, 0.1667, 0.1607], ["Ga", 0.8333, 0.5, 0.1607], ["Ga", 0.0, 0.8333, 0.1607], ["Ga", 1.0, 0.3333, 0.1607], ["N", 0.0, 0.5, 0.1739], ["N", 0.1667, 0.8333, 0.1739], ["N", 0.0, 0.0, 0.1739], ["N", 0.1667, 0.3333, 0.1739], ["N", 0.3333, 0.6667, 0.1739], ["N", 0.3333, 0.1667, 0.1739], ["N", 0.5, 0.5, 0.1739], ["N", 0.6667, 0.8333, 0.1739], ["N", 0.5, 0.0, 0.1739], ["N", 0.6667, 0.3333, 0.1739], ["N", 0.8333, 0.6667, 0.1739], ["N", 0.8333, 0.1667, 0.1739], ["Ga", 0.0, 0.5, 0.2142], ["Ga", 0.1667, 0.8333, 0.2142], ["Ga", 0.0, 0.0, 0.2142], ["Ga", 0.1667, 0.3333, 0.2142], ["Ga", 0.3333, 0.6667, 0.2142], ["Ga", 0.3333, 0.1667, 0.2142], ["Ga", 0.5, 0.5, 0.2142], ["Ga", 0.6667, 0.8333, 0.2142], ["Ga", 0.5, 0.0, 0.2142], ["Ga", 0.6667, 0.3333, 0.2142], ["Ga", 0.8333, 0.6667, 0.2142], ["Ga", 0.8333, 0.1667, 0.2142], ["N", 0.1667, 0.6667, 0.2274], ["N", 0.3333, 1.0, 0.2274], ["N", 0.1667, 0.1667, 0.2274], ["N", 0.3333, 0.5, 0.2274], ["N", 0.5, 0.8333, 0.2274], ["N", 0.5, 0.3333, 0.2274], ["N", 0.6667, 0.6667, 0.2274], ["N", 0.8333, 1.0, 0.2274], ["N", 0.6667, 0.1667, 0.2274], ["N", 0.8333, 0.5, 0.2274], ["N", 0.0, 0.8333, 0.2274], ["N", 1.0, 0.3333, 0.2274], ["H", 0.3333, 1.0, 0.2484], ["H", 0.1667, 0.1667, 0.2484], ["H", 0.3333, 0.5, 0.2484], ["H", 0.5, 0.8333, 0.2484], ["H", 0.6667, 0.6667, 0.2484], ["H", 0.6667, 0.1667, 0.2484], ["H", 0.8333, 0.5, 0.2484], ["H", 0.0, 0.8333, 0.2484], ["H", 1.0, 0.3333, 0.2484], ["O", 0.8653, 0.2888, 0.7476], ["O", 0.7307, 0.0159, 0.9125], ["O", 0.4544, 0.4738, 0.6152], ["O", 0.367, 0.4162, 0.7841], ["Ge", 0.3352, 0.2433, 0.7848], ["O", 0.9892, 0.8629, 0.8562], ["Ge", 0.1831, 0.6783, 0.794], ["Ge", 0.3671, 0.9764, 0.6293], ["O", 0.7773, 0.3845, 0.7849], ["O", 0.0216, 0.2124, 0.9163], ["O", 0.3644, 0.0602, 0.8537], ["O", 0.8199, 0.2585, 0.6138], ["O", 0.2039, 0.7798, 0.8703], ["O", 0.1699, 0.3813, 0.8281], ["Ge", 0.8392, 0.054, 0.7965], ["O", 0.0353, 0.8004, 0.911], ["Ge", 0.3257, 0.1864, 0.6513], ["Ge", 0.2405, 0.4529, 0.7957], ["O", 0.8049, 0.8365, 0.7077], ["O", 0.4014, 0.8687, 0.6552], ["O", 0.9601, 0.6271, 0.9705], ["O", 0.0398, 0.5486, 0.7154], ["O", 0.2451, 0.2534, 0.8694], ["Ge", 0.2381, 0.4024, 0.8613], ["Ge", 0.0221, 0.7537, 0.8765], ["O", 0.2271, 0.1596, 0.7562], ["O", 0.4061, 0.5455, 0.8669], ["Ge", 0.5874, 0.8222, 0.8295], ["Al", 0.9731, 0.4589, 0.8852], ["Ge", 0.0093, 0.1096, 0.6473], ["O", 0.3111, 0.0216, 0.6624], ["O", 0.0223, 0.5336, 0.8022], ["O", 0.3306, 0.6731, 0.6169], ["Ge", 0.924, 0.328, 0.6428], ["O", 0.0122, 0.5771, 0.612], ["O", 0.2307, 0.8338, 0.9613], ["Ge", 0.6608, 0.5067, 0.72], ["O", 0.9361, 0.5766, 0.8685], ["O", 0.6084, 0.7918, 0.6181], ["Al", 0.936, 0.7979, 0.7067], ["Ge", 0.6491, 0.3701, 0.7632], ["O", 0.8394, 0.1403, 0.9633], ["O", 0.3158, 0.6355, 0.7993], ["O", 0.0505, 0.7764, 0.6835], ["O", 0.9312, 0.9898, 0.8145], ["O", 0.366, 0.7788, 0.9137], ["O", 0.3831, 0.6798, 0.9631], ["O", 0.1916, 0.722, 0.7594], ["Al", 0.9659, 0.6513, 0.9326], ["O", 0.1783, 0.1875, 0.6621], ["O", 0.0127, 0.0276, 0.9626], ["O", 0.6871, 0.4329, 0.614], ["O", 0.6656, 0.8325, 0.9629], ["Ge", 0.5392, 0.5352, 0.8481], ["O", 0.5236, 0.0304, 0.6131], ["Al", 0.5321, 0.665, 0.9494], ["O", 0.1007, 0.3854, 0.7724], ["Ge", 0.9321, 0.37, 0.7825], ["Ge", 0.8952, 0.948, 0.8495], ["O", 0.2521, 0.1531, 0.8138], ["O", 0.6925, 0.6298, 0.652], ["O", 0.6825, 0.59, 0.8708], ["Ge", 0.8729, 0.1446, 0.8945], ["O", 0.1052, 0.4194, 0.6333], ["O", 0.7149, 0.8696, 0.8557], ["O", 0.4923, 0.248, 0.7785], ["Ge", 0.3268, 0.8971, 0.8433], ["O", 0.5386, 0.7854, 0.7164], ["O", 0.5273, 0.9755, 0.9594], ["O", 0.3386, 0.1349, 0.6167], ["O", 0.8716, 0.2188, 0.8045], ["O", 0.3555, 0.21, 0.9621], ["O", 0.7429, 0.0629, 0.7118], ["O", 0.6551, 0.8639, 0.6638], ["O", 0.0337, 0.1611, 0.7181], ["O", 0.5135, 0.5088, 0.965], ["O", 0.8293, 0.6056, 0.7032], ["O", 0.4594, 0.8518, 0.8447], ["O", 0.5786, 0.6603, 0.9166], ["Ge", 0.2114, 0.6635, 0.7276], ["O", 0.7877, 0.5796, 0.9261], ["Ge", 0.4774, 0.765, 0.6451], ["O", 0.8468, 0.8097, 0.6071], ["O", 0.1533, 0.4908, 0.8786], ["Ge", 0.65, 0.5586, 0.9058], ["Al", 0.6942, 0.993, 0.9468], ["O", 0.4881, 0.3676, 0.838], ["Ge", 0.889, 0.1643, 0.7325], ["O", 0.6328, 0.3371, 0.7262], ["Al", 0.2203, 0.6628, 0.8949], ["Ge", 0.5093, 0.3486, 0.9493], ["Ge", 0.4392, 0.616, 0.7033], ["Ge", 0.7595, 0.8014, 0.639], ["O", 0.2251, 0.8283, 0.8134], ["O", 0.2097, 0.8431, 0.6159], ["O", 0.6501, 0.3415, 0.9639], ["O", 0.9199, 0.188, 0.6615], ["Ge", 0.0647, 0.0615, 0.7431], ["O", 0.6768, 0.5437, 0.7557], ["O", 0.879, 0.4295, 0.6649], ["O", 0.1448, 0.3349, 0.9647], ["O", 0.8524, 0.2856, 0.8866], ["O", 0.4057, 0.6197, 0.6674], ["O", 0.6599, 0.9326, 0.8004], ["Ge", 0.3669, 0.8226, 0.9473], ["Al", 0.3378, 0.2035, 0.8456], ["Ge", 0.1563, 0.5988, 0.6304], ["O", 0.2973, 0.8174, 0.7091], ["O", 0.2895, 0.5571, 0.7234], ["Ge", 0.0191, 0.1786, 0.9505], ["O", 0.0258, 0.1284, 0.6114], ["O", 0.5237, 0.5183, 0.7047], ["Ge", 0.976, 0.5815, 0.6853], ["O", 0.1521, 0.6529, 0.664], ["O", 0.5197, 0.3821, 0.9145], ["O", 0.4847, 0.331, 0.6599], ["O", 0.9477, 0.1034, 0.8672], ["O", 0.0425, 0.9036, 0.7332], ["Al", 0.2414, 0.8356, 0.6775], ["O", 0.0584, 0.5732, 0.9157], ["Ge", 0.5817, 0.4672, 0.6353], ["O", 0.5654, 0.6564, 0.8216], ["O", 0.903, 0.0538, 0.7614], ["O", 0.9162, 0.9306, 0.6558], ["Ge", 0.6945, 0.8964, 0.7001]]}, "structure_after_r2scan": {"lattice_angstrom": [[9.567, 5.524, 0.0], [-9.567, 5.524, 0.0], [0.0, 0.0, 48.497]], "sites_fractional": [["Ga", 0.996, 0.506, 0.5767], ["Ga", 0.1676, 0.8329, 0.578], ["Ga", 0.9867, 0.9951, 0.5822], ["Ga", 0.1588, 0.3255, 0.5761], ["Ga", 0.3325, 0.6682, 0.577], ["Ga", 0.3318, 0.1643, 0.5777], ["Ga", 0.4917, 0.4941, 0.5781], ["Ga", 0.6609, 0.8273, 0.5792], ["Ga", 0.5045, 0.0071, 0.5758], ["Ga", 0.6687, 0.3431, 0.5805], ["Ga", 0.8305, 0.6747, 0.5794], ["Ga", 0.8301, 0.1755, 0.5807], ["N", 0.1688, 0.6688, 0.5639], ["N", 0.3331, 0.0006, 0.5643], ["N", 0.164, 0.1627, 0.5655], ["N", 0.3255, 0.4969, 0.5655], ["N", 0.4989, 0.8341, 0.5651], ["N", 0.4962, 0.3303, 0.5652], ["N", 0.6577, 0.6615, 0.565], ["N", 0.8245, 0.0022, 0.5672], ["N", 0.6685, 0.1771, 0.5648], ["N", 0.8315, 0.5078, 0.5648], ["N", 0.0033, 0.8383, 0.5658], ["N", 0.999, 0.3366, 0.5657], ["Ga", 0.1672, 0.6674, 0.5245], ["Ga", 0.333, 1.0, 0.5247], ["Ga", 0.1664, 0.1651, 0.5252], ["Ga", 0.3327, 0.4997, 0.5249], ["Ga", 0.5005, 0.8335, 0.5249], ["Ga", 0.5002, 0.3326, 0.5253], ["Ga", 0.6659, 0.666, 0.5251], ["Ga", 0.8323, 0.0007, 0.5263], ["Ga", 0.6678, 0.1694, 0.5252], ["Ga", 0.8321, 0.5011, 0.5251], ["Ga", 0.0006, 0.8344, 0.5256], ["Ga", 0.9992, 0.3335, 0.525], ["N", 0.0, 0.5, 0.5118], ["N", 0.1667, 0.8333, 0.5118], ["N", 0.0, 0.0, 0.5118], ["N", 0.1667, 0.3333, 0.5118], ["N", 0.3333, 0.6667, 0.5118], ["N", 0.3333, 0.1667, 0.5118], ["N", 0.5, 0.5, 0.5118], ["N", 0.6667, 0.8333, 0.5118], ["N", 0.5, 0.0, 0.5118], ["N", 0.6667, 0.3333, 0.5118], ["N", 0.8333, 0.6667, 0.5118], ["N", 0.8333, 0.1667, 0.5118], ["Ga", 0.0, 0.5, 0.4714], ["Ga", 0.1667, 0.8333, 0.4714], ["Ga", 0.0, 0.0, 0.4714], ["Ga", 0.1667, 0.3333, 0.4714], ["Ga", 0.3333, 0.6667, 0.4714], ["Ga", 0.3333, 0.1667, 0.4714], ["Ga", 0.5, 0.5, 0.4714], ["Ga", 0.6667, 0.8333, 0.4714], ["Ga", 0.5, 0.0, 0.4714], ["Ga", 0.6667, 0.3333, 0.4714], ["Ga", 0.8333, 0.6667, 0.4714], ["Ga", 0.8333, 0.1667, 0.4714], ["N", 0.1667, 0.6667, 0.4582], ["N", 0.3333, 1.0, 0.4582], ["N", 0.1667, 0.1667, 0.4582], ["N", 0.3333, 0.5, 0.4582], ["N", 0.5, 0.8333, 0.4582], ["N", 0.5, 0.3333, 0.4582], ["N", 0.6667, 0.6667, 0.4582], ["N", 0.8333, 1.0, 0.4582], ["N", 0.6667, 0.1667, 0.4582], ["N", 0.8333, 0.5, 0.4582], ["N", 0.0, 0.8333, 0.4582], ["N", 1.0, 0.3333, 0.4582], ["Ga", 0.1667, 0.6667, 0.4179], ["Ga", 0.3333, 1.0, 0.4179], ["Ga", 0.1667, 0.1667, 0.4179], ["Ga", 0.3333, 0.5, 0.4179], ["Ga", 0.5, 0.8333, 0.4179], ["Ga", 0.5, 0.3333, 0.4179], ["Ga", 0.6667, 0.6667, 0.4179], ["Ga", 0.8333, 1.0, 0.4179], ["Ga", 0.6667, 0.1667, 0.4179], ["Ga", 0.8333, 0.5, 0.4179], ["Ga", 0.0, 0.8333, 0.4179], ["Ga", 1.0, 0.3333, 0.4179], ["N", 0.0, 0.5, 0.4047], ["N", 0.1667, 0.8333, 0.4047], ["N", 0.0, 0.0, 0.4047], ["N", 0.1667, 0.3333, 0.4047], ["N", 0.3333, 0.6667, 0.4047], ["N", 0.3333, 0.1667, 0.4047], ["N", 0.5, 0.5, 0.4047], ["N", 0.6667, 0.8333, 0.4047], ["N", 0.5, 0.0, 0.4047], ["N", 0.6667, 0.3333, 0.4047], ["N", 0.8333, 0.6667, 0.4047], ["N", 0.8333, 0.1667, 0.4047], ["Ga", 0.0, 0.5, 0.3643], ["Ga", 0.1667, 0.8333, 0.3643], ["Ga", 0.0, 0.0, 0.3643], ["Ga", 0.1667, 0.3333, 0.3643], ["Ga", 0.3333, 0.6667, 0.3643], ["Ga", 0.3333, 0.1667, 0.3643], ["Ga", 0.5, 0.5, 0.3643], ["Ga", 0.6667, 0.8333, 0.3643], ["Ga", 0.5, 0.0, 0.3643], ["Ga", 0.6667, 0.3333, 0.3643], ["Ga", 0.8333, 0.6667, 0.3643], ["Ga", 0.8333, 0.1667, 0.3643], ["N", 0.1667, 0.6667, 0.3511], ["N", 0.3333, 1.0, 0.3511], ["N", 0.1667, 0.1667, 0.3511], ["N", 0.3333, 0.5, 0.3511], ["N", 0.5, 0.8333, 0.3511], ["N", 0.5, 0.3333, 0.3511], ["N", 0.6667, 0.6667, 0.3511], ["N", 0.8333, 1.0, 0.3511], ["N", 0.6667, 0.1667, 0.3511], ["N", 0.8333, 0.5, 0.3511], ["N", 0.0, 0.8333, 0.3511], ["N", 1.0, 0.3333, 0.3511], ["H", 0.3333, 1.0, 0.3301], ["H", 0.1667, 0.1667, 0.3301], ["H", 0.3333, 0.5, 0.3301], ["H", 0.5, 0.8333, 0.3301], ["H", 0.6667, 0.6667, 0.3301], ["H", 0.6667, 0.1667, 0.3301], ["H", 0.8333, 0.5, 0.3301], ["H", 0.0, 0.8333, 0.3301], ["H", 1.0, 0.3333, 0.3301], ["Ga", 0.9955, 0.5107, 0.9992], ["Ga", 0.1739, 0.8311, 0.9974], ["Ga", 0.0044, 0.001, 0.0], ["Ga", 0.1672, 0.3337, 0.0007], ["Ga", 0.3387, 0.663, 0.0017], ["Ga", 0.3343, 0.1694, 0.9994], ["Ga", 0.5049, 0.4975, 0.0032], ["Ga", 0.6735, 0.833, 0.0015], ["Ga", 0.5032, 0.9975, 0.9993], ["Ga", 0.6629, 0.3296, 0.0007], ["Ga", 0.8489, 0.6594, 0.9984], ["Ga", 0.8365, 0.1669, 0.0012], ["N", 0.1711, 0.6648, 0.0126], ["N", 0.3379, 0.0013, 0.0117], ["N", 0.1686, 0.1674, 0.0139], ["N", 0.3362, 0.4977, 0.014], ["N", 0.504, 0.8327, 0.0138], ["N", 0.4996, 0.3306, 0.0151], ["N", 0.679, 0.667, 0.0123], ["N", 0.837, 1.0, 0.0142], ["N", 0.667, 0.1629, 0.0125], ["N", 0.8277, 0.4917, 0.0151], ["N", 0.0078, 0.8337, 0.0115], ["N", 0.9988, 0.3403, 0.0124], ["Ga", 0.1667, 0.6664, 0.0532], ["Ga", 0.3339, 0.0004, 0.0526], ["Ga", 0.1673, 0.1668, 0.0535], ["Ga", 0.3331, 0.4993, 0.0541], ["Ga", 0.5006, 0.834, 0.0538], ["Ga", 0.4996, 0.3322, 0.0543], ["Ga", 0.6697, 0.6672, 0.0532], ["Ga", 0.8342, 0.0001, 0.0539], ["Ga", 0.6664, 0.1661, 0.0533], ["Ga", 0.8324, 0.4989, 0.0543], ["Ga", 0.0013, 0.8336, 0.0526], ["Ga", 0.9997, 0.3351, 0.0531], ["N", 0.0, 0.5, 0.0668], ["N", 0.1667, 0.8333, 0.0668], ["N", 0.0, 0.0, 0.0668], ["N", 0.1667, 0.3333, 0.0668], ["N", 0.3333, 0.6667, 0.0668], ["N", 0.3333, 0.1667, 0.0668], ["N", 0.5, 0.5, 0.0668], ["N", 0.6667, 0.8333, 0.0668], ["N", 0.5, 0.0, 0.0668], ["N", 0.6667, 0.3333, 0.0668], ["N", 0.8333, 0.6667, 0.0668], ["N", 0.8333, 0.1667, 0.0668], ["Ga", 0.0, 0.5, 0.1071], ["Ga", 0.1667, 0.8333, 0.1071], ["Ga", 0.0, 0.0, 0.1071], ["Ga", 0.1667, 0.3333, 0.1071], ["Ga", 0.3333, 0.6667, 0.1071], ["Ga", 0.3333, 0.1667, 0.1071], ["Ga", 0.5, 0.5, 0.1071], ["Ga", 0.6667, 0.8333, 0.1071], ["Ga", 0.5, 0.0, 0.1071], ["Ga", 0.6667, 0.3333, 0.1071], ["Ga", 0.8333, 0.6667, 0.1071], ["Ga", 0.8333, 0.1667, 0.1071], ["N", 0.1667, 0.6667, 0.1203], ["N", 0.3333, 1.0, 0.1203], ["N", 0.1667, 0.1667, 0.1203], ["N", 0.3333, 0.5, 0.1203], ["N", 0.5, 0.8333, 0.1203], ["N", 0.5, 0.3333, 0.1203], ["N", 0.6667, 0.6667, 0.1203], ["N", 0.8333, 1.0, 0.1203], ["N", 0.6667, 0.1667, 0.1203], ["N", 0.8333, 0.5, 0.1203], ["N", 0.0, 0.8333, 0.1203], ["N", 1.0, 0.3333, 0.1203], ["Ga", 0.1667, 0.6667, 0.1607], ["Ga", 0.3333, 1.0, 0.1607], ["Ga", 0.1667, 0.1667, 0.1607], ["Ga", 0.3333, 0.5, 0.1607], ["Ga", 0.5, 0.8333, 0.1607], ["Ga", 0.5, 0.3333, 0.1607], ["Ga", 0.6667, 0.6667, 0.1607], ["Ga", 0.8333, 1.0, 0.1607], ["Ga", 0.6667, 0.1667, 0.1607], ["Ga", 0.8333, 0.5, 0.1607], ["Ga", 0.0, 0.8333, 0.1607], ["Ga", 1.0, 0.3333, 0.1607], ["N", 0.0, 0.5, 0.1739], ["N", 0.1667, 0.8333, 0.1739], ["N", 0.0, 0.0, 0.1739], ["N", 0.1667, 0.3333, 0.1739], ["N", 0.3333, 0.6667, 0.1739], ["N", 0.3333, 0.1667, 0.1739], ["N", 0.5, 0.5, 0.1739], ["N", 0.6667, 0.8333, 0.1739], ["N", 0.5, 0.0, 0.1739], ["N", 0.6667, 0.3333, 0.1739], ["N", 0.8333, 0.6667, 0.1739], ["N", 0.8333, 0.1667, 0.1739], ["Ga", 0.0, 0.5, 0.2142], ["Ga", 0.1667, 0.8333, 0.2142], ["Ga", 0.0, 0.0, 0.2142], ["Ga", 0.1667, 0.3333, 0.2142], ["Ga", 0.3333, 0.6667, 0.2142], ["Ga", 0.3333, 0.1667, 0.2142], ["Ga", 0.5, 0.5, 0.2142], ["Ga", 0.6667, 0.8333, 0.2142], ["Ga", 0.5, 0.0, 0.2142], ["Ga", 0.6667, 0.3333, 0.2142], ["Ga", 0.8333, 0.6667, 0.2142], ["Ga", 0.8333, 0.1667, 0.2142], ["N", 0.1667, 0.6667, 0.2274], ["N", 0.3333, 1.0, 0.2274], ["N", 0.1667, 0.1667, 0.2274], ["N", 0.3333, 0.5, 0.2274], ["N", 0.5, 0.8333, 0.2274], ["N", 0.5, 0.3333, 0.2274], ["N", 0.6667, 0.6667, 0.2274], ["N", 0.8333, 1.0, 0.2274], ["N", 0.6667, 0.1667, 0.2274], ["N", 0.8333, 0.5, 0.2274], ["N", 0.0, 0.8333, 0.2274], ["N", 1.0, 0.3333, 0.2274], ["H", 0.3333, 1.0, 0.2484], ["H", 0.1667, 0.1667, 0.2484], ["H", 0.3333, 0.5, 0.2484], ["H", 0.5, 0.8333, 0.2484], ["H", 0.6667, 0.6667, 0.2484], ["H", 0.6667, 0.1667, 0.2484], ["H", 0.8333, 0.5, 0.2484], ["H", 0.0, 0.8333, 0.2484], ["H", 1.0, 0.3333, 0.2484], ["O", 0.8575, 0.2793, 0.7465], ["O", 0.7223, 0.999, 0.9123], ["O", 0.4494, 0.4684, 0.6149], ["O", 0.35, 0.3921, 0.7859], ["Ge", 0.3201, 0.2202, 0.7854], ["O", 0.9784, 0.8414, 0.8546], ["Ge", 0.1713, 0.6574, 0.7943], ["Ge", 0.361, 0.9709, 0.6295], ["O", 0.7624, 0.3693, 0.7838], ["O", 0.0136, 0.1948, 0.9155], ["O", 0.3555, 0.0373, 0.8542], ["O", 0.8144, 0.2517, 0.6137], ["O", 0.1921, 0.758, 0.8705], ["O", 0.1505, 0.3563, 0.8295], ["Ge", 0.8204, 0.0329, 0.7963], ["O", 0.0222, 0.7829, 0.91], ["Ge", 0.3193, 0.1806, 0.6513], ["Ge", 0.2209, 0.4262, 0.797], ["O", 0.7896, 0.8216, 0.7071], ["O", 0.3919, 0.8609, 0.6551], ["O", 0.9543, 0.621, 0.9698], ["O", 0.0282, 0.5422, 0.7154], ["O", 0.2337, 0.23, 0.8695], ["Ge", 0.2253, 0.3789, 0.862], ["Ge", 0.0107, 0.7337, 0.8757], ["O", 0.2087, 0.1409, 0.757], ["O", 0.3945, 0.5216, 0.8666], ["Ge", 0.5733, 0.7963, 0.8295], ["Al", 0.9626, 0.4396, 0.8855], ["Ge", 0.0023, 0.1021, 0.6476], ["O", 0.3034, 0.0155, 0.6624], ["O", 0.0073, 0.515, 0.8013], ["O", 0.3241, 0.6675, 0.6169], ["Ge", 0.9167, 0.3198, 0.643], ["O", 0.0092, 0.5716, 0.6118], ["O", 0.2283, 0.8285, 0.9613], ["Ge", 0.6478, 0.4948, 0.7193], ["O", 0.9253, 0.556, 0.8683], ["O", 0.6015, 0.7869, 0.618], ["Al", 0.9217, 0.7849, 0.7064], ["Ge", 0.6338, 0.3553, 0.7623], ["O", 0.8338, 0.1333, 0.9629], ["O", 0.2993, 0.6095, 0.8001], ["O", 0.0391, 0.7688, 0.6832], ["O", 0.9196, 0.9749, 0.8138], ["O", 0.3556, 0.7631, 0.9137], ["O", 0.3801, 0.673, 0.9631], ["O", 0.1877, 0.7081, 0.76], ["Al", 0.9533, 0.6359, 0.9319], ["O", 0.1716, 0.1808, 0.6623], ["O", 0.0074, 0.0197, 0.9627], ["O", 0.6846, 0.4338, 0.6137], ["O", 0.6615, 0.8252, 0.9627], ["Ge", 0.5264, 0.5103, 0.8475], ["O", 0.5182, 0.0278, 0.6133], ["Al", 0.5285, 0.6577, 0.949], ["O", 0.0821, 0.3572, 0.7736], ["Ge", 0.9149, 0.3504, 0.7821], ["Ge", 0.8842, 0.9275, 0.8486], ["O", 0.2412, 0.1256, 0.8142], ["O", 0.6857, 0.6243, 0.652], ["O", 0.6708, 0.5686, 0.8703], ["Ge", 0.8634, 0.1257, 0.8938], ["O", 0.0982, 0.4107, 0.6334], ["O", 0.7043, 0.8476, 0.8551], ["O", 0.4769, 0.229, 0.7767], ["Ge", 0.3162, 0.8742, 0.8436], ["O", 0.5239, 0.7725, 0.7161], ["O", 0.5227, 0.9677, 0.959], ["O", 0.3326, 0.1309, 0.6167], ["O", 0.8449, 0.1956, 0.8035], ["O", 0.3487, 0.2051, 0.9624], ["O", 0.731, 0.0518, 0.7115], ["O", 0.6453, 0.8571, 0.6638], ["O", 0.0199, 0.1427, 0.7182], ["O", 0.5116, 0.5031, 0.9648], ["O", 0.8163, 0.5936, 0.7023], ["O", 0.4456, 0.825, 0.8452], ["O", 0.5723, 0.6516, 0.916], ["Ge", 0.2012, 0.6533, 0.7274], ["O", 0.7748, 0.5642, 0.926], ["Ge", 0.4701, 0.7588, 0.6452], ["O", 0.8391, 0.8052, 0.6072], ["O", 0.1433, 0.4702, 0.8797], ["Ge", 0.6391, 0.5459, 0.9054], ["Al", 0.689, 0.9847, 0.9466], ["O", 0.4768, 0.343, 0.8378], ["Ge", 0.877, 0.1503, 0.7323], ["O", 0.62, 0.325, 0.7251], ["Al", 0.2093, 0.643, 0.8953], ["Ge", 0.5035, 0.3406, 0.9492], ["Ge", 0.4261, 0.6037, 0.7027], ["Ge", 0.7511, 0.7955, 0.6392], ["O", 0.2139, 0.807, 0.8139], ["O", 0.2046, 0.8406, 0.6155], ["O", 0.6426, 0.3296, 0.9636], ["O", 0.912, 0.1799, 0.6616], ["Ge", 0.0466, 0.0424, 0.7438], ["O", 0.6615, 0.5294, 0.7551], ["O", 0.8712, 0.4214, 0.6646], ["O", 0.1377, 0.3275, 0.9639], ["O", 0.842, 0.2663, 0.8865], ["O", 0.3964, 0.6103, 0.6666], ["O", 0.6429, 0.9067, 0.8004], ["Ge", 0.3616, 0.8139, 0.947], ["Al", 0.327, 0.1793, 0.846], ["Ge", 0.1502, 0.5901, 0.6308], ["O", 0.2855, 0.8076, 0.7091], ["O", 0.2742, 0.5428, 0.7221], ["Ge", 0.0133, 0.1695, 0.95], ["O", 0.021, 0.122, 0.6117], ["O", 0.5103, 0.5055, 0.7039], ["Ge", 0.966, 0.5738, 0.685], ["O", 0.1424, 0.6462, 0.6639], ["O", 0.5067, 0.3699, 0.9144], ["O", 0.4802, 0.3244, 0.6595], ["O", 0.9365, 0.0822, 0.8667], ["O", 0.0251, 0.8854, 0.7336], ["Al", 0.2312, 0.8288, 0.6776], ["O", 0.0465, 0.5561, 0.9158], ["Ge", 0.576, 0.4623, 0.6353], ["O", 0.5529, 0.6317, 0.8212], ["O", 0.8834, 0.0342, 0.7611], ["O", 0.9081, 0.9235, 0.6561], ["Ge", 0.6811, 0.8845, 0.7003]]}, "definitions": "The barrier for holes is the channel's valence edge less the insulator's, and that for electrons is the insulator's conduction edge less the channel's. By our own rule, the glass's valence edge passes over one filled level for every 20 anions, which in oxides usually puts it 0.2 to 0.7 eV under the highest, and with nitrogen can put it further. Its conduction edge passes over up to as many empty levels that are spread over fewer than ten atoms.", "run_times": ["r²SCAN and HSE06 on the channel's crystal (4 atoms): 11 s on 16 vCPUs (Intel Xeon).", "melt, quench and vibrations of the glass with PET-MAD, 6 runs (116 atoms): 2,200 to 2,791 s each on 4 vCPUs (AMD EPYC).", "r²SCAN relaxation of the glass in the DFT code, 6 runs (116 atoms): 243 to 450 s each on 16 vCPUs (Intel Xeon).", "levels of the glass in the DFT code, once with HSE06 and twice with dielectric-dependent PBE0, 6 runs (116 atoms): 543 to 1,738 s each on 16 vCPUs (Intel Xeon).", "melt and quench of the insulator on the channel with PET-MAD, 10 runs (293 atoms): 981 to 2,770 s each on 16 vCPUs (AMD EPYC, Intel Xeon).", "r²SCAN relaxation of the stack in the DFT code, 10 runs (383 atoms): 373 to 1,180 s each on 16 vCPUs (Intel Xeon)."]}